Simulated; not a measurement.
{"formula": "La2IrGa10", "space_group": "I4/mmm", "property": "relaxed structure and formation energy", "method": {"name": "r²SCAN", "program": "dft", "known_error": "On alloys and other crystals with few anions or none in our tests, it missed measured formation enthalpies by 0.05 eV per atom and volumes by 1.5% on average. Its competing phases and elements may have used any of our builds. Put on one zero, their energies agreed within 0.13 meV per atom in nine of ten, but about one magnetic run in fifty ended in another state."}, "notes": ["A learned potential took the relaxation's first steps, and DFT finished it. No distortion of lower symmetry was looked for, except any that an order of spins or orbitals brings, so the crystal may be unstable against one.", "The values with spin–orbit coupling rest on a further run, with no atom moved. All the others leave it out.", "The hull is built from a list of measured and predicted phases of these elements, in the same method. Most of those were relaxed by a learned potential and then loosely by DFT, which in a few left the potential's cell as it was.", "In our tests the cohesive energies of 22 transition metals missed by 0.4 eV per atom on average, and a compound carries its elements' errors in proportion.", "The states at the Fermi level are averaged over about 0.1 eV.", "A label such as Ga1 counts that element's sites, in the structure's order.", "The formation energy is relative to double hcp La, fcc Ir and α-Ga.", "Our list of phases has no other structure of this formula, so none was compared."], "structure": {"cell": {"a": 4.366, "c": 26.579}, "sites": [["La", "4e", 0, 0, 0.1423], ["Ir", "2a", 0, 0, 0], ["Ga", "4d", 0, 0.5, 0.25], ["Ga", "4e", 0, 0, 0.3026], ["Ga", "4e", 0, 0, 0.3943], ["Ga", "8g", 0, 0.5, 0.0496]], "relaxed_in": "r²SCAN", "before_relaxation": {"source": "a guess, made by putting other elements into another crystal's structure, and relaxing or resizing it with learned potentials", "space_group": "I4/mmm", "cell": {"a": 4.347, "c": 26.683}, "sites": [["La", "4e", 0, 0, 0.1396], ["Ir", "2a", 0, 0, 0], ["Ga", "4d", 0, 0.5, 0.25], ["Ga", "4e", 0, 0, 0.3023], ["Ga", "4e", 0, 0, 0.3928], ["Ga", "8g", 0, 0.5, 0.05]]}}, "values": {"formation_energy_eV_per_atom": -0.597, "energy_above_hull_meV_per_atom": 0, "cohesive_energy_eV_per_atom": 3.93, "band_gap_eV": 0.0, "states_at_fermi_level_per_eV_per_atom": 0.29, "unenhanced_sommerfeld_coefficient_mJ_per_K2_per_mol_of_atoms": 0.68, "density_g_per_cm3": 7.65, "volume_Å3_per_atom": 19.49, "magnetic_order": "none", "formation_energy_with_spin_orbit_eV_per_atom": -0.595, "band_gap_with_spin_orbit_eV": 0.0, "states_at_fermi_level_with_spin_orbit_per_eV_per_atom": 0.29, "dimensions_of_bonding": 3, "is_polar": false, "nearest_neighbours_Å": {"Ga–Ga": 2.44, "Ir–Ga": 2.55, "La–Ga": 3.24}, "neighbours": {"La": "16 Ga at 3.24 to 3.60 Å", "Ir": "8 Ga at 2.55 Å [cube]", "Ga1": "8 Ga (4 at 2.59 and 4 at 3.09 Å) and 4 La at 3.60 Å [distorted cuboctahedron]", "Ga2": "5 Ga (1 at 2.44 and 4 at 2.59 Å) and 4 La at 3.42 Å", "Ga3": "5 Ga (1 at 2.44 and 4 at 2.64 Å) and 4 La at 3.24 Å", "Ga4": "2 Ir at 2.55 Å, 7 Ga (3 at 2.64 and 4 at 3.09 Å) and 2 La at 3.29 Å"}, "shortest_distances_of_other_pairs_Å": {"La–Ir": 3.78}, "lowest_mixture_of_other_formulas": [{"formula": "LaIrGa6", "space_group": "P4/mmm", "share_of_atoms": 0.41, "formation_energy_eV_per_atom": -0.578, "structure_is_from": "OQMD"}, {"formula": "La2IrGa12", "space_group": "P4/nbm", "share_of_atoms": 0.385, "formation_energy_eV_per_atom": -0.513, "structure_is_from": "Alexandria"}, {"formula": "LaGa3", "space_group": "C2/m", "share_of_atoms": 0.205, "formation_energy_eV_per_atom": -0.682, "structure_is_by_analogy": true}], "energy_above_that_mixture_meV_per_atom": -23}, "notes_on_the_results": {"notes": ["The relaxed crystal is itself among the listed phases, one built by analogy with a form of Ce₂PdGa₁₀.", "No moments survive from a start with parallel spins."]}, "run_times": {"relaxation_and_ground_state": ["The learned potential PET-MAD, first guess at the structure, which DFT may not use (13 atoms): 10 s on 4 vCPUs (AMD EPYC).", "r²SCAN single point, 4 runs (13 atoms): from 10 s (128 k-points, light settings) to 19 s (400 k-points) on 4 vCPUs (AMD EPYC), summing to 58 s.", "r²SCAN relaxation (13 atoms, 144 k-points, 6 steps): 11 s on 16 vCPUs (AMD EPYC).", "r²SCAN single point with band energies (13 atoms, 243 k-points, bands at 127 k-points): 16 s on 16 vCPUs (AMD EPYC).", "r²SCAN single point with density of states (13 atoms, 147 k-points, 1,176-point k-mesh for the density of states): 11 s on 16 vCPUs (AMD EPYC).", "r²SCAN+SOC single point with density of states (13 atoms, 147 k-points, 1,176-point k-mesh for the density of states): 42 s on 16 vCPUs (AMD EPYC).", "Together these used 26 vCPU-minutes."]}}